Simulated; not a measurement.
{"film": "amorphous In–Ga–Zn oxide (In:Ga:Zn = 3:1:1)", "defect": "an oxygen vacancy", "method": "Plane-wave PAW DFT in VASP 6.6.1, with the potentials In_d, Ga_d_GW, Zn, O and H, at 450 eV, in a periodic amorphous cell of about 72 metal atoms, made self-consistent at the one k-point (¼, ¼, ¼). Each run begins with a rough one in PBEsol, which in a charged cell gives a BRMIX warning, as it starts from neutral atoms. Every run is a single point at a structure that r²SCAN relaxed in our DFT code, in a cell that a learned potential had quenched. A defect's structure is a minimum from a search about one site. It needn't be the lowest there, nor its charge the stable one. The cell has one defect for about 100 O, and a uniform background cancels any charge. Its O are matched to the perfect film's by the least movement, which also names any vacant site, and a distance from the defect is from the nearest of that site and its H. r²SCAN and LAK are meta-GGAs, and HSE06 is a screened hybrid. A shift is a core electron's binding energy, as XPS sees it, less its element's mean in the perfect cell. An initial-state shift has no hole, and is that of the depth of r²SCAN's 1s level, for the metals too. A shift with the hole comes from the cost in total energy of taking an electron from one atom's O 1s, In 3d, Ga 2p or Zn 2p shell and out of the cell, while the valence electrons relax, without spin, and the atoms and the other core electrons are held. That cost less the 1s level's depth is set against its mean over eight O, or two atoms of that metal, drawn at random from the perfect cell, and the difference is added to the initial-state shift. A defect's cell is aligned with the perfect one on the levels of the half of the atoms that lie furthest from the defect. The atoms described are any hydroxyl's O, the nearest metal to any H on metal and, where electrons are trapped, the nearby metal or pair of metals whose spheres gain most s electrons in r²SCAN. Beside an H, those must also match the metals that hold the electrons in our DFT code. If that leaves no O or no metal, the most changed one is added, which is that within 4 Å whose 1s level the defect moves most, up or down. In, Ga and Zn count as bonded to O within 2.65, 2.35 and 2.5 Å, and to H within 2.45, 2.2 and 2.25, and H to O within 1.3.", "film's_making": "The film is modelled by 8 cubic, periodic and stoichiometric cells of 168 atoms, with no surface and no hydrogen of their own. A learned potential cooled each from a melt, at 10 K/ps from 1,900 to 700 K, at no pressure. r²SCAN relaxed the cells to zero pressure, though a cube keeps a shear stress of about 1 GPa, and aged them: it put a vacancy (neutral, and +2) or a proton at each O, or a hydride beside each metal atom, relaxed, undid that and relaxed again, and kept any form that was over 0.04 eV lower with no O–O or metal–metal bond. A wider search can still find lower ones. A sputtered or ALD film isn't made so, and its structure may differ.", "known_errors": "An initial-state shift can have the wrong sign beside a defect: in our first 450 or so defects, r²SCAN's hole added 0.4 to 1.0 eV at a hydroxyl, and took 0.3 to 1.0 eV from a metal with trapped electrons, 0.2 ± 0.1 from a hydride's metal and 0.1 ± 0.2 from an O beside a vacancy. Beside a charged defect that was alone, with no free carriers, the shifts would be roughly 0.2 eV higher for each positive charge and lower for each negative one, which can be 100% of them, and that isn't added. The few drawn atoms leave the zero of the shifts with a hole unsure by about 0.04 eV, or 8% of a shift of 0.5 eV. In five defects' cells, a cutoff of 600 eV or four k-points moved r²SCAN's shifts by at most 0.01 eV, or 2% of their mean size. Between gases, such shifts were within about 5% of those of PySCF with all electrons, though each metal had only two or three gases. No larger cell was tried, and no second code has repeated a film.", "lab_check": "Against hydroxyls' measured O 1s shifts in eight crystalline hydroxides and oxyhydroxides, r²SCAN's were 14% (0.16 eV) off on average, mostly too small, which passes our bar of 25%. LAK's and HSE06's were 12% off. In amorphous InGaZnO₄, ZnGa₂O₄ and ZnAl₂O₄, seven separations of O 1s from a metal's line, less the same in that metal's own oxide, were 92% (0.23 eV) off in r²SCAN, which misses that bar, though the sources themselves scatter by 0.1 to 0.3 eV. The shifts of metal–metal bonds in GaSe and InSe had the right sign and were 33% too small, but are too few for a test. No shift at a vacancy or a hydride was checked.", "series": "XPS shifts: oxygen vacancies in amorphous In–Ga–Zn oxide (In:Ga:Zn = 3:1:1)", "cell": {"name": "cell 1, site 112", "atoms_with_no_defect": "In42 Ga14 Zn14 O98", "side_Å": 13.01, "film's_density_g/cm³": 6.27}, "charge": "+2", "metals_about_the_vacant_site_in_the_perfect_film": "In2Ga", "atoms_within_4_Å_of_the_defect_or_described_below,_by_their_numbers_in_this_cell,_xyz_in_Å": "the vacant site: 0.00 0.00 0.00; O 129: -1.54 -0.21 -1.03; Ga 52: 0.00 0.71 -1.78; O 108: -0.11 0.14 2.02; In 12: -1.71 -0.95 0.98; O 87: 1.52 1.32 -0.89; In 41: 1.62 0.95 1.19; O 151: 1.63 -1.63 -0.92; O 147: 2.70 -0.92 1.34; O 150: -0.46 -2.75 1.49; O 131: -0.77 2.34 -2.24; O 101: 0.11 -0.37 -3.32; In 37: 1.57 -2.98 0.67; O 81: 1.41 3.11 1.19; O 71: -1.68 3.16 0.62; O 99: -3.21 0.24 1.79; In 30: -1.59 -1.84 -2.98; Ga 54: -0.81 0.67 3.71; In 9: 1.58 -1.91 -2.98; In 22: 3.67 -1.15 -0.62; In 24: -3.46 0.69 -1.72; O 82: -0.09 -3.15 -2.40", "about_this_form": ["The film doesn't go back once this defect is undone, so its changes include a lasting rearrangement."], "atoms": [{"line": "O 1s of atom 87", "is": "the most changed O within 4 Å", "neighbours_(and_how_many_O_each_metal_has)": "Ga at 1.86 Å (4 O), In at 2.12 Å (5 O), In at 2.37 Å (6 O)", "from_the_defect_Å": 2.2, "in_the_perfect_film": "Zn at 1.97 Å (4 O), In at 2.14 Å (6 O), In at 2.31 Å (6 O), In at 2.51 Å (6 O)", "moved_from_there_Å": 1.27, "initial-state_shift_in_r²SCAN_eV": 0.26, "of_which_the_change_from_the_perfect_film_eV": 0.66, "shift_with_the_hole_eV": {"r²SCAN": 0.1, "LAK": 0.14, "HSE06": 0.12}}, {"line": "In 3d of atom 41", "is": "the most changed metal within 4 Å", "neighbours": "O at 2.08, 2.12, 2.17, 2.17 and 2.18 Å; nearest metal In at 3.24 Å", "from_the_defect_Å": 2.22, "in_the_perfect_film": "O at 2.11, 2.14, 2.16, 2.19, 2.20 and 2.24 Å; nearest metal In at 3.25 Å", "moved_from_there_Å": 0.19, "initial-state_shift_in_r²SCAN_eV": 0.23, "of_which_the_change_from_the_perfect_film_eV": 0.78, "shift_with_the_hole_eV": {"r²SCAN": 0.16, "LAK": 0.18, "HSE06": 0.2}}], "other_atoms_within_4_Å": {"columns": "the atom (and its neighbours), its distance from the defect in Å, its initial-state shift in r²SCAN, and the change in that from the perfect film, in eV", "rows": ["O 129 (In3Ga) 1.86 0.99 0.56", "Ga 52 (4 O) 1.92 0.36 0.04", "O 108 (In2Ga, was In3Ga) 2.03 0.43 0.52", "In 12 (5 O) 2.19 0.68 0.23", "O 151 (In3, was In3Zn) 2.49 -0.29 0.13", "O 147 (In3Ga) 3.15 0.13 0.25", "O 150 (In3Ga) 3.16 1.16 0.30", "O 131 (Ga2Zn) 3.33 0.32 -0.42", "O 101 (In2Ga, was In3Ga) 3.34 0.34 -0.22", "In 37 (6 O) 3.44 0.22 0.30", "O 81 (In4) 3.62 -0.15 0.11", "O 71 (In2Ga) 3.63 0.10 0.15", "O 99 (In3) 3.68 -0.02 0.00", "In 30 (6 O, was 7 O) 3.85 0.46 0.10", "Ga 54 (4 O) 3.86 0.09 0.18", "In 9 (5 O) 3.88 -0.09 0.10", "In 22 (5 O, was 6 O) 3.89 0.35 0.19", "In 24 (5 O) 3.93 0.39 0.22", "O 82 (In3) 3.96 -0.33 0.19"]}, "initial-state_shifts_in_r²SCAN_of_the_cell's_97_O": {"mean_change_from_the_perfect_film_of_the_12_within_4_Å_eV": 0.19, "greatest_eV": {"here": 1.16, "at_the_same_sites_in_the_perfect_film": 0.86}, "number_over_+0.8_eV": {"here": 3, "at_the_same_sites_in_the_perfect_film": 3}}, "rough_addition_to_the_shifts_beside_the_defect_if_it_were_alone,_with_no_background_or_free_carriers,_as_a_point_charge_in_the_film's_calculated_static_permittivity_eV": 0.37, "mean_seconds_for_one_hole_on_16_vCPUs,_with_the_last_two_starting_from_r²SCAN's_orbitals": {"the start in PBEsol": 324, "r²SCAN": 502, "LAK": 678, "HSE06": 2890}, "run_times": ["r²SCAN ground state, with core levels and field gradients, in VASP, 2 runs (167 to 168 atoms): 529 to 627 s each on 16 vCPUs (Intel Xeon).", "single points with a core hole in r²SCAN, then LAK, then HSE06, in VASP, 2 runs (167 atoms): 4,073 to 4,722 s each on 16 vCPUs (AMD EPYC).", "LAK ground state, with core levels and field gradients, in VASP (167 atoms): 962 s on 16 vCPUs (AMD EPYC).", "HSE06 ground state, with core levels and field gradients, in VASP (167 atoms): 3,732 s on 16 vCPUs (AMD EPYC)."]}